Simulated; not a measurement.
{"material": "amorphous P₀.₉La₀.₁O₂.₄ on GaN", "family": "amorphous insulators on GaN and silicon carbide", "design": {"channel": "GaN", "host": "P", "guest": "La", "share": 0.1, "nitrogen": 0}, "what": "band alignment of amorphous P₀.₉La₀.₁O₂.₄ on GaN(0001)", "method": "The line-up is the mean of 10 stacks in r²SCAN, and the insulator's edges are the median of 6 vibrating cells in dielectric-dependent PBE0. All were quenched with the learned potential PET-MAD. The channel's edges are HSE06's, with spin–orbit coupling. The code is our DFT code, but for the channel's lattice and spin–orbit shift and the permittivity, which are VASP's. The interfaces are abrupt, with no interlayer. A stack has a gap if r²SCAN gives it over 0.3 eV at its one k-point. The others are averaged in, and the barriers are unsound if they are the majority. The optical permittivity is from r²SCAN in VASP.", "check_against_measurements": {"summary": "Barriers for holes were compared with 18 photoemission values from three groups, mostly of simple oxides on GaN. A change of insulator within one group's values was 0.63 eV off, against 1.03 eV for predicting no change, but among the metal oxides alone it was hardly better than predicting no change. Barriers for electrons failed the same check (1.6 eV off, no better than no change), and oxynitrides, the interface's own dipole and the other properties are unchecked.", "properties": {"barrier for holes": {"bar": "missed, with an error in a change of 0.63 eV, where 0.5 was allowed and predicting no change gives 1.03", "least_change_taken_as_resolved": "0.65 eV"}}, "failed": {"barrier for electrons": "an error in a change of 1.63 eV, against a bar of 0.50 and 1.60 for predicting no change"}}, "known_limit": "Against 12 measured cases on GaN and SiC, ten of this method's conduction edges were within about 0.8 eV, as often high as low. MgO's was about 3 eV too low, and that of an oxide of Al and Ti 1.5 eV too high. So a change in the barrier for electrons between insulators was no better than predicting none.", "caveats": ["By our own rule, a cell is partly crystallised if its cations' strongest Bragg peak is over half a perfect crystal's. Glassy ones have 0.15 to 0.4 of it, and some lie between.", "The hybrid's gaps of these glasses can miss those of real films by about 2 eV either way. Silica's is 9.9 eV against a measured 8.9 (Afanas'ev and Stesmans, 2000), and MgO's barriers on GaN are 2.3 eV for holes and 0.1 for electrons, against a measured 1.2 and 2.8 (Supardan and colleagues, 2019)."], "percent_of_stacks_with_a_gap": 50.0, "channel_gap_ev": 3.154, "values": {"electron_barrier_ev": 5.162, "hole_barrier_ev": 0.304, "insulator_gap_ev": 8.62, "density_g_cm3": 2.411, "optical_permittivity": 2.198}, "standard_errors_of_sampling": {"electron_barrier_ev": 0.268, "hole_barrier_ev": 0.276, "insulator_gap_ev": 0.248, "density_g_cm3": 0.056, "optical_permittivity": 0.04}, "partly_crystallised_but_counted_with_the_rest": {"stacks": "0 of 10", "cells_of_the_glass": "0 of 6"}, "definitions": "The barrier for holes is the channel's valence edge less the insulator's, and that for electrons is the insulator's conduction edge less the channel's. By our own rule, the glass's valence edge passes over one filled level for every 20 anions, which in oxides usually puts it 0.2 to 0.7 eV under the highest, and with nitrogen can put it further. Its conduction edge passes over up to as many empty levels that are spread over fewer than ten atoms.", "run_times": ["r²SCAN and HSE06 on the channel's crystal in our DFT code (4 atoms): 11 s on 16 vCPUs (Intel Xeon).", "melt, quench and vibrations of the glass with PET-MAD, 6 runs (109 atoms): 1,582 to 3,627 s each on 4 vCPUs (AMD EPYC).", "r²SCAN relaxation of the glass in our DFT code, 6 runs (109 atoms): 420 to 854 s each on 16 vCPUs (AMD EPYC, Intel Xeon).", "levels of the glass in our DFT code, once with HSE06 and twice with dielectric-dependent PBE0, 6 runs (109 atoms): 390 to 1,161 s each on 16 vCPUs (Intel Xeon).", "melt and quench of the insulator on the channel with PET-MAD, 10 runs (286 atoms): 1,241 to 1,899 s each on 16 vCPUs (AMD EPYC).", "r²SCAN relaxation of the stack in our DFT code, 10 runs (376 atoms): 629 to 1,102 s each on 16 vCPUs (Intel Xeon)."]}